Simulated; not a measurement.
{"formula": "Cu2CdSnTe2Se2", "space_group": "Fmm2", "property": "effective masses", "method": {"name": "HSE06 with spin–orbit coupling and without phonons, as the bare bands' conductivity masses, averaged over each edge's carriers at 300 K", "program": "dft"}, "notes": ["Coordinates of k are in the reciprocal axes of the conventional cell.", "The remaining notes are on the crystal's structure and ground state.", "r²SCAN+rVV10 puts Cu's and Ag's filled d levels too high, so such a compound's gap is typically 0.6 to 1.1 eV too narrow, and can close."], "caution": "Some of these results are doubtful; see the notes after them.", "structure": {"cell": {"a": 8.509, "b": 8.541, "c": 11.839}, "sites": [["Cu", "8b", 0.25, 0.25, 0], ["Cd", "4a", 0, 0, 0.2267], ["Sn", "4a", 0, 0, 0.7333], ["Te", "8c", 0, 0.2505, 0.881], ["Se", "8d", 0.242, 0, 0.5982]], "relaxed_in": "r²SCAN+rVV10", "starting_structure": "a calculated one from the Open Quantum Materials Database"}, "values": {"electron_mass_mₑ": 0.12, "electron_mass_in_the_lightest_direction_mₑ": 0.12, "electron_mass_in_the_heaviest_direction_mₑ": 0.13, "electron_density_of_states_mass_mₑ": 0.11, "effective_density_of_conduction_states_at_300_K_per_cm3": 9.5e+17, "hole_mass_mₑ": 0.36, "hole_mass_in_the_lightest_direction_mₑ": 0.18, "hole_mass_in_the_heaviest_direction_mₑ": 1.2, "hole_density_of_states_mass_mₑ": 0.36, "effective_density_of_valence_states_at_300_K_per_cm3": 5.4e+18}, "ground_state": {"method": "r²SCAN+rVV10", "program": "dft", "energy_above_hull_meV_per_atom": 32, "magnetic_order": "none"}, "notes_on_the_results": {"notes": ["Electrons at 300 K, from the DFT code's levels in HSE06, with spin–orbit coupling. The sums are on a k-mesh of 104,448 points, which is filled where there are carriers. HSE06's levels were found at 261 distinct points, and give a gap of 0.37 eV. Of the electrons, 55% lie in one valley at Γ and 45% in one valley at the zone-boundary point k = (1, 0, 0), 0.05 eV further from the gap.", "Over all their valleys, the conductivity mass is 0.12 mₑ along c, 0.12 along a and 0.13 along b, with a harmonic mean of 0.12. The density-of-states mass is 0.11 mₑ, and so the complexity factor is 0.9, which is that mass over the conductivity mass's harmonic mean in all three directions, both unrounded, to the power 3/2. Among the calculated states within 0.1 eV of the edge and the valleys within 0.2 eV, the next band lies at least 1.83 eV higher at the same wavevector.", "HSE06 can misplace one valley against another by 0.1 eV. The assured values, the least that are left with any one moved that far, though none beyond 0.2 eV is moved towards the edge, are 0.077 mₑ for the density-of-states mass and 0.8 for the complexity factor. With such a move either way, of the farther valleys too, or with none, the conductivity mass is estimated at 0.082 to 0.21 mₑ in whichever direction is then lightest, and 0.098 to 0.24 in the heaviest.", "By our limits, HSE06 was made self-consistent on a thinned k-mesh here. In our tests such a mesh left light masses up to 7% off where the direct gap was under 0.8 eV.", "The least direct gap is only 0.37 eV. Light masses often go nearly as that gap, and then share HSE06's error in it. Their mean at 300 K can be well above the mass at the edge itself.", "Holes at 300 K, from the DFT code's levels in HSE06, with spin–orbit coupling. The sums are on a k-mesh of 30,720 points, which is filled where there are carriers. HSE06's levels were found at 233 distinct points, and give a gap of 0.37 eV. The holes lie in one valley at Γ.", "Over all their valleys, the conductivity mass is 0.18 mₑ along a, 0.56 along c and 1.20 along b, with a harmonic mean of 0.36. The density-of-states mass is 0.36 mₑ, and so the complexity factor is 1.0, which is that mass over the conductivity mass's harmonic mean in all three directions, both unrounded, to the power 3/2. Among the calculated states within 0.1 eV of the edge, the next band lies at least 0.10 eV lower at the same wavevector.", "These values aren't quite converged: between two k-meshes the masses differ by up to 6%, and the complexity factors by up to 6%."], "on_the_method": {"known_error": "We have no test on so narrow a gap, and in our tests on 15 crystals without moments and with gaps over 1 eV, HSE06's electron masses were typically 10% from the measured ones, while holes' are less sure."}}, "run_times": {"this_property": ["HSE06 single point with band energies, 2 runs (8 atoms, 75 k-points): 37 s (bands at 3 k-points) and 51 s (bands at 4 k-points) on 16 vCPUs (AMD EPYC).", "HSE06 single point (8 atoms, 75 k-points): 40 s on 16 vCPUs (AMD EPYC).", "r²SCAN single point with band energies, 2 runs (8 atoms, 32 k-points, bands at 46 k-points): 23 to 27 s each on 4 vCPUs (AMD EPYC).", "HSE06+SOC single point with band energies, 70 runs (8 atoms, 32 k-points): from 3.2 min (bands at 8 k-points) to 7.8 min (bands at 9 k-points) on 16 vCPUs (AMD EPYC), summing to 6.0 h.", "Together these used 97 vCPU-hours."]}}